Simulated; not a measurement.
{"formula": "CaAu11In", "space_group": "C2/m", "property": "orbital make-up of the electronic states", "method": {"name": "r²SCAN, with Löwdin's projections of the states", "program": "our DFT code", "known_error": "In our tests on 61 crystals, our DFT code and VASP agreed within 0.05 eV on a centre and 1 point on a share nine times in ten, but another choice of orbitals often changes a share by 10 to 60% of itself, and typically moves a centre by 0.1 eV, or by 0.3 for an early metal's d and 0.7 for a metal's p."}, "notes": ["Our DFT code projects the states on free atoms' orbitals, made orthogonal by Löwdin's method, and our own script averages over energy, so counts and shares are approximate.", "A shell's centre is the mean energy of the middle 80% of its filled states, over all its element's atoms, and its marks are the means around their 10% and 90% points. Its count includes its share of the bonds, so a formally empty shell has one too.", "Energies are from the Fermi level, and states are counted down to −12 eV, or −17 for In 5s and In 5p. A shell may have gaps between its marks, so its centre is a mean and needn't be a level. Weight in a distant band can pull a mark far out, and the centre too.", "Densities of states are of both spins, and are converged to about 5%, except beside narrow peaks and in dips. Those at the Fermi level are averaged over about 0.1 eV, so beside a steep edge they take in its tail.", "The empty d shell of Ca is projected on for the shares, and not for the counts.", "The d shell of Ca is wide enough to take in part of the neighbours' states, so its weight at the Fermi level can be too high.", "These states are calculated without spin–orbit coupling, which would split Au 5d and In 5p."], "caution": "Some of these results are doubtful; see the notes after them.", "structure": {"cell": {"a": 5.613, "b": 12.898, "c": 7.47, "beta": 110.8}, "sites": [["Ca", "2a", 0, 0, 0], ["Au", "2c", 0, 0, 0.5], ["Au", "4e", 0.25, 0.25, 0], ["Au", "8j", 0.0989, 0.3926, 0.2141], ["Au", "8j", 0.1599, 0.1753, 0.34], ["In", "2d", 0, 0.5, 0.5]], "relaxed_in": "r²SCAN", "starting_structure": "a calculated one from the Alexandria database"}, "values": {"filled_shells": {"Au 5d": {"electrons_per_atom": 9.8, "centre_eV": -4.39, "lower_mark_eV": -6.3, "upper_mark_eV": -2.6}, "In 5s": {"electrons_per_atom": 1.3, "centre_eV": -6.75, "lower_mark_eV": -9.3, "upper_mark_eV": -1.3}, "In 5p": {"electrons_per_atom": 2.6, "centre_eV": -4.17, "lower_mark_eV": -7.3, "upper_mark_eV": -0.6}}, "states_at_the_fermi_level_per_eV_per_atom": 0.28, "mean_states_per_eV_per_atom_in_ranges_from_the_fermi_level": {"−1.5 to 0 eV": 0.29, "−0.3 to 0 eV": 0.28, "0 to 0.3 eV": 0.27, "0 to 1.5 eV": 0.31}, "shares_at_the_fermi_level_percent": {"Au 5d": 24, "In 5p": 13, "Ca 3d": 7, "In 5s": 3, "the rest": 53}, "states_at_the_fermi_level_per_eV_per_atom_of_its_element": {"Ca 3d": 0.24, "Au 5d": 0.08, "In 5s": 0.091, "In 5p": 0.47}}, "ground_state": {"method": "r²SCAN", "program": "our DFT code", "energy_above_hull_meV_per_atom": 35, "magnetic_order": "none"}, "notes_on_the_results": {"notes": ["Within 1.5 eV of the Fermi level the density of states, per eV and atom and averaged over about 0.1 eV, is highest (0.38) at +1.00 eV. Within 1.5 eV of the Fermi level it is lowest (0.25) at −0.70 eV.", "The rest of the states lies in shells that aren't named, such as most elements' outer s, or in no orbital, as between the atoms. At the Fermi level it is so large that the named shells are a poor description. Most metals' empty p shells aren't projected on, so their neighbours' counts and shares take in part of that weight."]}, "run_times": {"this_property": ["Our DFT code, r²SCAN single point with density of states, 2 runs (13 atoms, 245 k-points, 1,960-point k-mesh for the density of states): 3.2 to 3.8 min each on 16 vCPUs (Intel Xeon).", "Of these, the runs added for the analysis of the shells (methods run: r²SCAN) used 51 vCPU-minutes.", "Of these, the runs added for the analysis of the Fermi level (methods run: r²SCAN) used 61 vCPU-minutes.", "A calculation may also rest on runs that weren't added for it."]}}